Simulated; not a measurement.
{"formula": "LaScGa3", "space_group": "Cmcm", "property": "orbital make-up of the electronic states", "method": {"name": "r²SCAN, with Löwdin's projections of the states", "program": "our DFT code", "known_error": "In our tests on 61 crystals, our DFT code and VASP agreed within 0.05 eV on a centre and 1 point on a share nine times in ten, but another choice of orbitals often changes a share by 10 to 60% of itself, and typically moves a centre by 0.1 eV, or by 0.3 for an early metal's d and 0.7 for a metal's p."}, "notes": ["Our DFT code projects the states on free atoms' orbitals, made orthogonal by Löwdin's method, and our own script averages over energy, so counts and shares are approximate.", "A shell's centre is the mean energy of the middle 80% of its filled states, over all its element's atoms, and its marks are the means around their 10% and 90% points. Its count includes its share of the bonds, so a formally empty shell has one too.", "Energies are from the Fermi level, and states are counted down to −12 eV, or −17 for La 5d, Sc 3d, Ga 4s and Ga 4p. A shell may have gaps between its marks, so its centre is a mean and needn't be a level. Weight in a distant band can pull a mark far out, and the centre too.", "Densities of states are of both spins, and are converged to about 5%, except beside narrow peaks and in dips. Those at the Fermi level are averaged over about 0.1 eV, so beside a steep edge they take in its tail.", "The rest of the states lies in shells that aren't named, such as most elements' outer s, or in no orbital, as between the atoms. Most metals' empty p shells aren't projected on, so their neighbours' counts and shares take in part of that weight.", "The d shells of La and Sc are wide enough to take in part of the neighbours' states, so their weight in the filled states and at the Fermi level can be too high.", "The f shell of La is empty in the free atom, so its count is mixed in from other states, and its weight in the filled states and at the Fermi level depends much on the projection."], "values": {"filled_shells": {"La 5d": {"electrons_per_atom": 2.1, "centre_eV": -1.87, "lower_mark_eV": -6.8, "upper_mark_eV": -0.3}, "La 4f": {"electrons_per_atom": 0.1, "centre_eV": -1.43, "lower_mark_eV": -4.8, "upper_mark_eV": -0.2}, "Sc 3d": {"electrons_per_atom": 1.6, "centre_eV": -1.24, "lower_mark_eV": -4.8, "upper_mark_eV": -0.2}, "Ga 4s": {"electrons_per_atom": 1.0, "centre_eV": -6.49, "lower_mark_eV": -8.5, "upper_mark_eV": -3.1}, "Ga 4p": {"electrons_per_atom": 2.4, "centre_eV": -2.24, "lower_mark_eV": -6.9, "upper_mark_eV": -0.5}}, "states_at_the_fermi_level_per_eV_per_atom": 0.39, "mean_states_per_eV_per_atom_in_ranges_from_the_fermi_level": {"−1.5 to 0 eV": 0.77, "−0.3 to 0 eV": 0.48, "0 to 0.3 eV": 0.4, "0 to 1.5 eV": 0.49}, "shares_at_the_fermi_level_percent": {"Sc 3d": 36, "La 5d": 33, "Ga 4p": 24, "La 4f": 2, "Ga 4s": 1, "the rest": 3}, "states_at_the_fermi_level_per_eV_per_atom_of_its_element": {"La 5d": 0.63, "La 4f": 0.043, "Sc 3d": 0.7, "Ga 4s": 0.007, "Ga 4p": 0.16}}, "structure": {"cell": {"a": 4.307, "b": 25.057, "c": 4.159}, "sites": [["La", "4c", 0, 0.0772, 0.25], ["Sc", "4c", 0, 0.7956, 0.25], ["Ga", "4c", 0, 0.3739, 0.25], ["Ga", "4c", 0, 0.4748, 0.25], ["Ga", "4c", 0, 0.6834, 0.25]], "relaxed_in": "r²SCAN", "starting_structure": "a calculated one from the Alexandria database"}, "ground_state": {"method": "r²SCAN", "program": "our DFT code", "energy_above_hull_meV_per_atom": 39, "magnetic_order": "none"}, "notes_on_the_results": {"notes": ["Within 1.5 eV of the Fermi level the density of states, per eV and atom and averaged over about 0.1 eV, is highest (1.15) at −0.80 eV. It stays above half of that from −1.23 to −0.23 eV. Within 1.5 eV of the Fermi level it is lowest (0.36) at +1.20 eV."]}, "run_times": {"this_property": ["Our DFT code, r²SCAN single point with density of states (10 atoms, 9×9×9 k-mesh, 16×16×16 k-mesh for the density of states): 56 s on 16 vCPUs (AMD EPYC)."]}}